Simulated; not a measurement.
{"formula": "HfFeCo", "space_group": "Imma", "property": "magnetic ground state among collinear orders", "method": {"name": "r²SCAN", "program": "dft", "known_error": "On metals of V to Ni other than oxides and halides in our tests, it told rightly whether a magnet has a net moment or is an antiferromagnet in 82 of 96, made strong magnets' net moments 14% too large on average, and gave moments to 13 of 22 that have no magnetic order. Its competing phases and elements may have used any of our builds. Put on one zero, their energies agreed within 0.13 meV per atom in nine of ten, but about one magnetic run in fifty ended in another state."}, "notes": ["The moments are spins alone, and a site's is that within a sphere whose radius is about 0.4 of its atom's shortest bond.", "The values with spin–orbit coupling rest on a further run, with no atom moved and the spins started along c. All the others leave it out.", "Moments that are too large can reverse the polarisation's sign, as they do in iron.", "r²SCAN puts the magnetic metals Cr, Fe and Co too low in energy beside many of their compounds, so one that has been made can seem unstable, most of all where that element is among its competing phases.", "In our tests r²SCAN made most magnetic metals' net moments too large, a few by over half. A weak moment can be several times too large, and even a large one may not be real."], "caution": "Some of these results are doubtful; see the notes after them.", "structure": {"cell": {"a": 4.874, "b": 5.059, "c": 6.848}, "sites": [["Hf", "4e", 0, 0.25, 0.6231], ["Fe", "4c", 0.25, 0.25, 0.25], ["Co", "4a", 0, 0, 0]], "relaxed_in": "r²SCAN", "starting_structure": "a calculated one from the Alexandria database"}, "values": {"magnetic_order": "ferromagnetic", "kind_of_order_is_decided_in_this_method": true, "net_moment_μB_per_formula_unit": 2.91, "magnetisation_T": 0.8, "site_moments_μB": {"Hf": -0.41, "Fe": 2.51, "Co": 1.34}, "spin_polarisation_at_fermi_level_percent": -32, "with_spin_orbit": {"sizes_of_spin_moments_μB": {"Hf": 0.39, "Fe": 2.53, "Co": 1.37}, "net_spin_moment_μB_per_formula_unit": 3.0}, "without_it_on_the_same_k_points": {"sizes_of_spin_moments_μB": {"Hf": 0.39, "Fe": 2.53, "Co": 1.38}, "net_spin_moment_μB_per_formula_unit": 3.0}, "list_of_orders": [{"order": "parallel spins", "energy_meV_per_magnetic_atom": 0}, {"order": "spins opposed in none of the Fe–Fe pairs at 2.44 Å, 1/4 of the Co–Fe pairs at 2.45 Å and half of the Fe–Fe pairs at 4.26 Å (0.6 to 1.4 μB on Co)", "energy_meV_per_magnetic_atom": 63}, {"order": "spins opposed in half of the Fe–Fe pairs at 2.44 Å, 1/4 of the Co–Fe pairs at 2.45 Å and half of the Fe–Fe pairs at 4.26 Å", "energy_meV_per_magnetic_atom": 146}, {"order": "spins opposed in all of the Fe–Fe pairs at 2.44 Å and all at 4.26 Å (no moment on Co)", "energy_meV_per_magnetic_atom": 178}]}, "ground_state": {"method": "r²SCAN", "program": "dft", "energy_above_hull_meV_per_atom": 49}, "notes_on_the_results": {"notes": ["By their coarse meshes of k-points, the list's energies can be several meV off.", "The polarisation is averaged over about 0.1 eV, and is negative since it favours the minority spin.", "The opposed moments on Hf are too small to count in the order's name, and over 0.5 μB they would make it ferrimagnetic.", "This is the lowest state found from 14 collinear starts. The list's distances and energies, per Fe or Co atom, are from rougher runs with fewer k-points, on the structure relaxed from parallel spins. With the two compared states relaxed and with the full k-points, the best other state lies 58 meV per Fe or Co atom higher. The list leaves out further states, from +163 up."]}}